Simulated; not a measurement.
{"series": "Pt in conducting nitrides, on a non-metal's site", "what_changes": "the host", "about": "These values are gathered from the members' own records, and the series may have further members that aren't given here. A pair of members is compared in the methods that have both. The methods disagree on it if two put it in opposite orders, each by more than any stated margin, and it's otherwise too close to tell if one is within that margin. Signs are counted likewise. A percentage is null where the mean size is within the margin. Agreement between methods doesn't show that they're right.", "quantities": [{"quantity": "the solution energy from the guest's element, with the replaced atom going to its own pure element, in eV", "methods_and_checks": ["Calculated in the DFT code at 0 K, at r²SCAN's structures, which began from a learned potential's search. The other methods are single points. These solution energies haven't been checked against measurements."], "members": [{"member": "TiN (N site)", "r²SCAN": 7.08, "PBEsol": 7.1, "RPBE": 6.06, "optB86b-vdW": 6.94}, {"member": "Ti₂AlN (N site)", "r²SCAN": 7.64, "PBEsol": 7.69, "RPBE": 6.56, "optB86b-vdW": 7.55}, {"member": "Ti₂N (N site)", "r²SCAN": 6.65, "PBEsol": 6.91, "RPBE": 5.84, "optB86b-vdW": 6.66}, {"member": "ordered TiAlN₂ (N site)", "r²SCAN": 8.51, "PBEsol": 8.19, "RPBE": 7.18, "optB86b-vdW": 8.11}, {"member": "ordered Ti₂CN (C site)", "r²SCAN": 5.04, "PBEsol": 4.91, "RPBE": 4.68, "optB86b-vdW": 4.84}, {"member": "ordered Ti₂CN (N site)", "r²SCAN": 6.74, "PBEsol": 6.9, "RPBE": 5.83, "optB86b-vdW": 6.73}, {"member": "V₂N (N site)", "r²SCAN": 6.42, "PBEsol": 6.76, "RPBE": 5.63, "optB86b-vdW": 6.48}, {"member": "hexagonal VN (N site)", "note": "Its own record lists a doubt.", "r²SCAN": 9.99, "PBEsol": 10.19, "RPBE": 8.84, "optB86b-vdW": 9.89}, {"member": "ZrN (N site)", "r²SCAN": 5.68, "PBEsol": 5.91, "RPBE": 4.93, "optB86b-vdW": 5.79}, {"member": "Nb₂N (N site)", "r²SCAN": 6.73, "PBEsol": 7.18, "RPBE": 6.05, "optB86b-vdW": 6.95}, {"member": "Nb₄N₃ (N site)", "r²SCAN": 6.6, "PBEsol": 6.84, "RPBE": 5.79, "optB86b-vdW": 6.62}, {"member": "hexagonal NbN (N site)", "r²SCAN": 9.24, "PBEsol": 9.35, "RPBE": 8.23, "optB86b-vdW": 9.17}, {"member": "orthorhombic MoN (N site)", "note": "Its own record lists a doubt.", "r²SCAN": 6.14, "PBEsol": 6.05, "RPBE": 5.09, "optB86b-vdW": 5.93}, {"member": "tetragonal Mo₂N (N site)", "note": "Its own record lists a doubt.", "r²SCAN": 5.85, "PBEsol": 6.37, "RPBE": 5.11, "optB86b-vdW": 6.09}, {"member": "HfN (N site)", "r²SCAN": 6.16, "PBEsol": 6.38, "RPBE": 5.29, "optB86b-vdW": 6.23}, {"member": "Ta₂N (N site)", "r²SCAN": 7.31, "PBEsol": 7.74, "RPBE": 6.52, "optB86b-vdW": 7.46}, {"member": "Ta₄N₅ (N site)", "r²SCAN": 3.91, "PBEsol": 3.9, "RPBE": 3.3, "optB86b-vdW": 3.87}, {"member": "Ta₅N₆ (N site)", "note": "Its own record lists a doubt.", "r²SCAN": 4.12, "PBEsol": 4.2, "RPBE": 3.54, "optB86b-vdW": 4.12}, {"member": "ordered Ta₄N₃ (N site)", "note": "Its own record lists a doubt.", "r²SCAN": 6.74, "PBEsol": 7.1, "RPBE": 5.89, "optB86b-vdW": 6.81}, {"member": "ordered TiTaN₂ (N site)", "r²SCAN": 5.96, "PBEsol": 6.21, "RPBE": 5.16, "optB86b-vdW": 6.03}, {"member": "ε-TaN (N site)", "note": "Its own record lists a doubt.", "r²SCAN": 7.94, "PBEsol": 7.8, "RPBE": 6.83, "optB86b-vdW": 7.71}, {"member": "θ-TaN (N site)", "r²SCAN": 10.27, "PBEsol": 10.2, "RPBE": 9.06, "optB86b-vdW": 10.02}, {"member": "NbO-type WN (N site)", "r²SCAN": 4.23, "PBEsol": 4.29, "RPBE": 3.66, "optB86b-vdW": 4.27}, {"member": "tetragonal W₂N (N site)", "note": "Its own record lists a doubt.", "r²SCAN": 6.45, "PBEsol": 6.57, "RPBE": 5.39, "optB86b-vdW": 6.38}], "agreement": {"margin": 0.05, "all methods": {"on_each_member's_sign": {"agree": 24, "disagree": 0}, "on_each_pair's_order": {"agree": 259, "disagree": 4, "too_close_to_tell": 13}}, "PBEsol against r²SCAN": {"on_each_member's_sign": {"agree": 24, "disagree": 0}, "on_each_pair's_order": {"agree": 261, "disagree": 4, "too_close_to_tell": 11}, "mean_difference": 0.139, "mean_absolute_difference_as_percent_of_the_mean_size": 3.0, "mean_absolute_difference_in_changes_between_members_as_percent_of_their_mean_size": 12.9}, "RPBE against r²SCAN": {"on_each_member's_sign": {"agree": 24, "disagree": 0}, "on_each_pair's_order": {"agree": 262, "disagree": 1, "too_close_to_tell": 13}, "mean_difference": -0.873, "mean_absolute_difference_as_percent_of_the_mean_size": 13.0, "mean_absolute_difference_in_changes_between_members_as_percent_of_their_mean_size": 14.3}, "optB86b-vdW against r²SCAN": {"on_each_member's_sign": {"agree": 24, "disagree": 0}, "on_each_pair's_order": {"agree": 266, "disagree": 3, "too_close_to_tell": 7}, "mean_difference": -0.0312, "mean_absolute_difference_as_percent_of_the_mean_size": 1.8, "mean_absolute_difference_in_changes_between_members_as_percent_of_their_mean_size": 9.5}}}, {"quantity": "the migration barrier of the guest and a vacancy as a pair, along the easiest direction, in eV", "methods_and_checks": ["Calculated in the DFT code at 0 K, at r²SCAN's structures, which began from a learned potential's search. The other methods are single points. In compounds, activation energies were on average 51% off the measured ones, and 9 of 10 were too high. That misses our mark for the values."], "members": [{"member": "TiN (N site)", "r²SCAN": 3.5, "PBEsol": 3.46, "RPBE": 3.07, "optB86b-vdW": 3.42}, {"member": "ordered TiAlN₂ (N site)", "r²SCAN": 4.0, "PBEsol": 3.64, "RPBE": 3.45, "optB86b-vdW": 3.65}, {"member": "hexagonal VN (N site)", "note": "A host atom's hop limits the path, and atoms can take wrong sites well under its top. Cycles with two host atoms on wrong sites weren't tried, so the barrier is an upper bound. Its own record lists a doubt.", "r²SCAN": 3.87, "PBEsol": 3.64, "RPBE": 3.46, "optB86b-vdW": 3.61}, {"member": "ZrN (N site)", "r²SCAN": 3.42, "PBEsol": 3.56, "RPBE": 3.15, "optB86b-vdW": 3.49}, {"member": "hexagonal NbN (N site)", "r²SCAN": 3.77, "PBEsol": 3.41, "RPBE": 3.34, "optB86b-vdW": 3.43}, {"member": "HfN (N site)", "r²SCAN": 3.32, "PBEsol": 3.44, "RPBE": 3.11, "optB86b-vdW": 3.37}, {"member": "ordered TiTaN₂ (N site)", "r²SCAN": 2.71, "PBEsol": 2.94, "RPBE": 2.55, "optB86b-vdW": 2.88}, {"member": "θ-TaN (N site)", "note": "A host atom's hop limits the path, and atoms can take wrong sites well under its top. Cycles with two host atoms on wrong sites weren't tried, so the barrier is an upper bound. Its own record lists a doubt.", "r²SCAN": 4.47, "PBEsol": 4.09, "RPBE": 4.0, "optB86b-vdW": 4.16}], "agreement": {"margin": 0.05, "all methods": {"on_each_member's_sign": {"agree": 8, "disagree": 0}, "on_each_pair's_order": {"agree": 21, "disagree": 2, "too_close_to_tell": 5}}, "PBEsol against r²SCAN": {"on_each_member's_sign": {"agree": 8, "disagree": 0}, "on_each_pair's_order": {"agree": 22, "disagree": 2, "too_close_to_tell": 4}, "mean_difference": -0.11, "mean_absolute_difference_as_percent_of_the_mean_size": 6.4, "mean_absolute_difference_in_changes_between_members_as_percent_of_their_mean_size": 48.4}, "RPBE against r²SCAN": {"on_each_member's_sign": {"agree": 8, "disagree": 0}, "on_each_pair's_order": {"agree": 24, "disagree": 1, "too_close_to_tell": 3}, "mean_difference": -0.366, "mean_absolute_difference_as_percent_of_the_mean_size": 10.1, "mean_absolute_difference_in_changes_between_members_as_percent_of_their_mean_size": 26.1}, "optB86b-vdW against r²SCAN": {"on_each_member's_sign": {"agree": 8, "disagree": 0}, "on_each_pair's_order": {"agree": 23, "disagree": 2, "too_close_to_tell": 3}, "mean_difference": -0.131, "mean_absolute_difference_as_percent_of_the_mean_size": 5.6, "mean_absolute_difference_in_changes_between_members_as_percent_of_their_mean_size": 40.1}}}, {"quantity": "the activation energy at a fixed concentration of vacancies, in eV", "methods_and_checks": ["Calculated in the DFT code at 0 K, at r²SCAN's structures, which began from a learned potential's search. The other methods are single points. In compounds, activation energies were on average 51% off the measured ones, and 9 of 10 were too high. That misses our mark for the values."], "members": [{"member": "TiN (N site)", "r²SCAN": 3.45, "PBEsol": 3.41, "RPBE": 3.03, "optB86b-vdW": 3.37}, {"member": "ordered TiAlN₂ (N site)", "r²SCAN": 2.68, "PBEsol": 2.61, "RPBE": 2.35, "optB86b-vdW": 2.56}, {"member": "hexagonal VN (N site)", "note": "A host atom's hop limits the path, and atoms can take wrong sites well under its top. Cycles with two host atoms on wrong sites weren't tried, so the barrier is an upper bound. Its own record lists a doubt.", "r²SCAN": 2.56, "PBEsol": 2.43, "RPBE": 2.26, "optB86b-vdW": 2.38}, {"member": "ZrN (N site)", "r²SCAN": 3.39, "PBEsol": 3.52, "RPBE": 3.12, "optB86b-vdW": 3.46}, {"member": "hexagonal NbN (N site)", "r²SCAN": 3.01, "PBEsol": 2.55, "RPBE": 2.54, "optB86b-vdW": 2.65}, {"member": "HfN (N site)", "r²SCAN": 3.25, "PBEsol": 3.42, "RPBE": 3.05, "optB86b-vdW": 3.32}, {"member": "ordered TiTaN₂ (N site)", "r²SCAN": 2.47, "PBEsol": 2.26, "RPBE": 2.12, "optB86b-vdW": 2.32}, {"member": "θ-TaN (N site)", "note": "A host atom's hop limits the path, and atoms can take wrong sites well under its top. Cycles with two host atoms on wrong sites weren't tried, so the barrier is an upper bound. Its own record lists a doubt.", "r²SCAN": 3.35, "PBEsol": 3.04, "RPBE": 2.91, "optB86b-vdW": 3.08}], "agreement": {"margin": 0.05, "all methods": {"on_each_member's_sign": {"agree": 8, "disagree": 0}, "on_each_pair's_order": {"agree": 23, "disagree": 3, "too_close_to_tell": 2}}, "PBEsol against r²SCAN": {"on_each_member's_sign": {"agree": 8, "disagree": 0}, "on_each_pair's_order": {"agree": 23, "disagree": 3, "too_close_to_tell": 2}, "mean_difference": -0.115, "mean_absolute_difference_as_percent_of_the_mean_size": 6.3, "mean_absolute_difference_in_changes_between_members_as_percent_of_their_mean_size": 54.1}, "RPBE against r²SCAN": {"on_each_member's_sign": {"agree": 8, "disagree": 0}, "on_each_pair's_order": {"agree": 24, "disagree": 2, "too_close_to_tell": 2}, "mean_difference": -0.348, "mean_absolute_difference_as_percent_of_the_mean_size": 11.5, "mean_absolute_difference_in_changes_between_members_as_percent_of_their_mean_size": 23.5}, "optB86b-vdW against r²SCAN": {"on_each_member's_sign": {"agree": 8, "disagree": 0}, "on_each_pair's_order": {"agree": 24, "disagree": 2, "too_close_to_tell": 2}, "mean_difference": -0.128, "mean_absolute_difference_as_percent_of_the_mean_size": 5.4, "mean_absolute_difference_in_changes_between_members_as_percent_of_their_mean_size": 38.0}}}, {"quantity": "the binding energy of the lowest pair of the guest and a vacancy, positive where they attract, in eV", "methods_and_checks": ["Calculated in the DFT code at 0 K, at r²SCAN's structures, which began from a learned potential's search. The other methods are single points. In compounds, activation energies were on average 51% off the measured ones, and 9 of 10 were too high. That misses our mark for the values."], "members": [{"member": "TiN (N site)", "r²SCAN": 0.05, "PBEsol": 0.05, "RPBE": 0.05, "optB86b-vdW": 0.04}, {"member": "ordered TiAlN₂ (N site)", "r²SCAN": 1.32, "PBEsol": 1.03, "RPBE": 1.11, "optB86b-vdW": 1.09}, {"member": "hexagonal VN (N site)", "note": "A host atom's hop limits the path, and atoms can take wrong sites well under its top. Cycles with two host atoms on wrong sites weren't tried, so the barrier is an upper bound. Its own record lists a doubt.", "r²SCAN": 1.3, "PBEsol": 1.21, "RPBE": 1.2, "optB86b-vdW": 1.24}, {"member": "ZrN (N site)", "r²SCAN": 0.03, "PBEsol": 0.04, "RPBE": 0.02, "optB86b-vdW": 0.03}, {"member": "hexagonal NbN (N site)", "r²SCAN": 0.76, "PBEsol": 0.85, "RPBE": 0.8, "optB86b-vdW": 0.78}, {"member": "HfN (N site)", "r²SCAN": 0.07, "PBEsol": 0.03, "RPBE": 0.05, "optB86b-vdW": 0.06}, {"member": "ordered TiTaN₂ (N site)", "r²SCAN": 0.25, "PBEsol": 0.69, "RPBE": 0.43, "optB86b-vdW": 0.56}, {"member": "θ-TaN (N site)", "note": "A host atom's hop limits the path, and atoms can take wrong sites well under its top. Cycles with two host atoms on wrong sites weren't tried, so the barrier is an upper bound. Its own record lists a doubt.", "r²SCAN": 1.12, "PBEsol": 1.06, "RPBE": 1.08, "optB86b-vdW": 1.08}], "agreement": {"margin": 0.05, "all methods": {"on_each_member's_sign": {"agree": 5, "disagree": 0, "too_close_to_tell": 3}, "on_each_pair's_order": {"agree": 23, "disagree": 0, "too_close_to_tell": 5}}, "PBEsol against r²SCAN": {"on_each_member's_sign": {"agree": 5, "disagree": 0, "too_close_to_tell": 3}, "on_each_pair's_order": {"agree": 23, "disagree": 0, "too_close_to_tell": 5}, "mean_difference": 0.0075, "mean_absolute_difference_as_percent_of_the_mean_size": 20.8, "mean_absolute_difference_in_changes_between_members_as_percent_of_their_mean_size": 33.1}, "RPBE against r²SCAN": {"on_each_member's_sign": {"agree": 5, "disagree": 0, "too_close_to_tell": 3}, "on_each_pair's_order": {"agree": 23, "disagree": 0, "too_close_to_tell": 5}, "mean_difference": -0.02, "mean_absolute_difference_as_percent_of_the_mean_size": 12.2, "mean_absolute_difference_in_changes_between_members_as_percent_of_their_mean_size": 18.8}, "optB86b-vdW against r²SCAN": {"on_each_member's_sign": {"agree": 6, "disagree": 0, "too_close_to_tell": 2}, "on_each_pair's_order": {"agree": 23, "disagree": 0, "too_close_to_tell": 5}, "mean_difference": -0.0025, "mean_absolute_difference_as_percent_of_the_mean_size": 13.9, "mean_absolute_difference_in_changes_between_members_as_percent_of_their_mean_size": 22.7}}}]}